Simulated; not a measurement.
{"formula": "Cu2CoO3", "space_group": "Pmmn", "property": "lattice thermal conductivity", "of": {"temperature_K": 300}, "method": {"name": "the phonons' Boltzmann equation with three-phonon, four-phonon and isotope scattering but none by spins, and wave-like tunnelling between branches, on forces from r²SCAN+U", "program": "The DFT code, phono3py 4.13 and FourPhonon 1.3, with our own scripts for the force constants", "known_error": "In our test of r²SCAN near 300 K on 44 crystals that are bonded in three dimensions, it lay typically 13% above single crystals' measured values and 50% above polycrystals', and one in ten was off by a factor of 2. None of those was a metal or a magnet, or held hydrogen."}, "notes": ["The crystal is taken as perfectly ordered, and any mixing of its elements on one kind of site, as in a solid solution, would usually lower the conductivity, and greatly if their masses differ widely.", "The conductivity is a mean over directions, for the perfect lattice as it is at 0 K, whether or not that survives to this temperature.", "The force constants were fitted to the forces in 58 randomly displaced supercells, with Born charges found by perturbation theory with PBEsol+U, on the crystal as relaxed in that, with a U of 3.32 eV on Co and 7 eV on Cu.", "The strongest bonds set the cubic forces' share, which says little of a loosely held atom.", "The carriers' medians are weighted by the heat that each mode carries, and that of the free path needn't be the product of the other two. These medians follow whichever modes still carry the heat, so more scattering can raise them.", "The carriers' speed along a direction is only its part that way, and the figures that name no direction are of the mean.", "Branches are counted from the lowest at each wavevector.", "The phonons' mesh has 715 wavevectors, and a listed mode's share of the heat is that of all its equivalent wavevectors together. The modes nearest Γ also stand for the longer waves that the mesh misses, so their shares, and those of the lowest frequencies, depend on the mesh.", "Tunnelling between branches is in the conductivity, and is left out of the shares of the heat and of the medians.", "The grains' walls are taken to scatter every phonon. The values by axis within one grain have the bulk crystal's tunnelling.", "An element's sites are numbered in the order in which the structure lists them.", "The heat capacity and the diffusivity too are the vibrations' alone.", "Wavevectors q are in the reciprocal axes of the conventional cell.", "The remaining notes are on the crystal's structure and ground state.", "r²SCAN binds monovalent Cu in oxides too weakly against divalent Cu and the metal, by about 0.1 eV for each Cu atom in our test against measurement. So it makes Cu₂O unstable against CuO and Cu, though the real one is stable.", "A non-collinear magnetic order, of which none was calculated, may be lower.", "r²SCAN+U can choose the wrong magnetic order, or give one to a crystal that really has none."], "caution": "The crystal's structure or ground state is in some doubt; see the notes after the results.", "values": {"conductivity_W_per_m_K": 14, "conductivity_by_axis_W_per_m_K": {"a": 18, "b": 16, "c": 8.7}, "isotopically_pure_conductivity_W_per_m_K": 14, "conductivity_in_100_nm_grains_W_per_m_K": 8.2, "conductivity_by_axis_within_one_100_nm_grain_W_per_m_K": {"a": 13, "b": 7.3, "c": 4.5}, "frequency_below_which_heat_is_carried_in_100_nm_grains_cm-1": {"50%": 110, "90%": 264}, "percent_of_heat_by_the_lowest_three_branches_in_100_nm_grains": 41, "lattice_thermal_diffusivity_mm2_per_s": 4.3, "isochoric_heat_capacity_MJ_per_m3_K": 3.34, "heat_carriers": {"median_free_path_nm": 52, "median_speed_km_per_s": 2.8, "median_lifetime_ps": 18, "percent_of_heat_capacity_that_carries_half_the_heat": 0.82}, "heat_carriers_along_the_best_direction": {"median_speed_km_per_s": 2.7, "median_lifetime_ps": 6.6, "percent_of_heat_capacity_that_carries_half_the_heat": 1.6}, "heat_carriers_along_the_worst_direction": {"median_speed_km_per_s": 1.7, "median_lifetime_ps": 29, "percent_of_heat_capacity_that_carries_half_the_heat": 0.24}, "frequency_below_which_heat_is_carried_cm-1": {"50%": 65, "90%": 221}, "percent_of_heat_by_frequency_cm-1": {"0 to 50": 38, "50 to 100": 29, "100 to 150": 14, "150 to 200": 8, "200 to 250": 5, "250 to 300": 2, "over 300": 5}, "percent_of_heat_by_branch": {"1": 13, "2": 34, "3": 16, "4": 7, "5": 4, "6": 2, "7 to 36": 25}, "modes_that_carry_the_most_heat": [{"branch": 2, "at": "q = (0, 1/5, 0)", "equivalent_wavevectors": 2, "frequency_cm-1": 25, "speed_km_per_s": 3.6, "lifetime_ps": 490, "percent_of_heat": 7.4}, {"branch": 2, "at": "q = (0, 1/5, 1/13)", "equivalent_wavevectors": 4, "frequency_cm-1": 32, "speed_km_per_s": 3.2, "lifetime_ps": 240, "percent_of_heat": 5.2}, {"branch": 2, "at": "q = (1/11, 0, 0)", "equivalent_wavevectors": 2, "frequency_cm-1": 28, "speed_km_per_s": 3.6, "lifetime_ps": 270, "percent_of_heat": 4.6}, {"branch": 2, "at": "q = (0, 0, 1/13)", "equivalent_wavevectors": 2, "frequency_cm-1": 20, "speed_km_per_s": 2.6, "lifetime_ps": 380, "percent_of_heat": 3.5}, {"branch": 1, "at": "q = (1/11, 0, 0)", "equivalent_wavevectors": 2, "frequency_cm-1": 21, "speed_km_per_s": 2.8, "lifetime_ps": 210, "percent_of_heat": 2.2}, {"branch": 3, "at": "q = (0, 2/5, 1/13)", "equivalent_wavevectors": 4, "frequency_cm-1": 54, "speed_km_per_s": 3.4, "lifetime_ps": 110, "percent_of_heat": 2.2}, {"branch": 3, "at": "q = (0, 2/5, 0)", "equivalent_wavevectors": 2, "frequency_cm-1": 50, "speed_km_per_s": 3.6, "lifetime_ps": 140, "percent_of_heat": 1.6}, {"branch": 3, "at": "q = (0, 1/5, 0)", "equivalent_wavevectors": 2, "frequency_cm-1": 34, "speed_km_per_s": 4.3, "lifetime_ps": 78, "percent_of_heat": 1.6}], "heat_capacity_weighted_anharmonic_linewidth_percent_of_frequency": 1.7, "cubic_forces_at_classical_thermal_displacements_percent_of_harmonic": 21, "four_phonon_percent_of_heat_carrying_phonons_scattering": 9, "tunnelling_percent_of_conductivity": 3}, "structure": {"origin_choice": 2, "cell": {"a": 3.939, "b": 9.548, "c": 3.236}, "sites": [["Cu", "4e", 0.25, 0.5845, 0.1773], ["Co", "2a", 0.25, 0.25, 0.3353], ["O", "2b", 0.25, 0.75, 0.5088], ["O", "4e", 0.25, 0.0922, 0.8829]], "relaxed_in": "r²SCAN+U (U = 2.3 eV on Co)", "starting_structure": "a measured one from the Crystallography Open Database"}, "ground_state": {"method": "r²SCAN+U", "program": "dft", "energy_above_hull_meV_per_atom": 43, "magnetic_order": "antiferromagnetic"}, "notes_on_the_results": {"notes": ["The forces are those of the antiferromagnetic state that was calculated, at 0 K. Its spins or orbitals then have less symmetry than the crystal, so the fit averages the force constants over their domains, and misses the harmonic forces by 1.3%. Heat that the spins carry is left out, and so is their scattering of phonons. That scattering would lower the lattice's part, above all where the spins are disordered. In our test at 300 K, MnF₂, MnO and MnTe, and NiO and Fe₂O₃ with a U, came out at 0.7 to 1.4 times their measured conductivities, but Cr₂O₃ at 3.4 times.", "The conductivity would be 11% higher without four-phonon scattering, and 1% lower in the relaxation-time approximation.", "Our own correction for the longest sound waves, which phono3py's mesh samples poorly, gives 13% of the conductivity.", "Tunnelling isn't calculated again for the mean values without four-phonon scattering, with one isotope of each element and in grains, but is held at 0.38 W/(m K).", "By the fitted force constants, the lowest optical mode at Γ is 83 cm⁻¹, moving the atoms mostly along c, with 47% of its kinetic energy on Co, 42% on Cu and 12% on O; and the lowest mode of the waves that double the cell, at q = (0, 1/2, 0), is 40 cm⁻¹, moving the atoms mostly along c, with 53% of its kinetic energy on Cu, 26% on Co and 21% on O (13% on O2). Under 40 cm⁻¹ the fit can be off by tens of cm⁻¹, and can hide a weak instability.", "A separate calculation of its harmonic spectrum, by frozen waves, found no imaginary mode at its own wavevectors.", "The remaining notes are on the crystal's structure and ground state.", "The crystal has moments on Cu, which has no U, and in our tests on such compounds the gap in r²SCAN+U was typically a third of HSE06's."]}, "run_times": {"this_property": ["Drawing of randomly displaced supercells: 3 s on 4 vCPUs (AMD EPYC).", "r²SCAN+U single point, 62 runs (spin-polarised): from 1.8 min (72 atoms, 12 k-points) to 16 min (120 atoms, 18 k-points) on 16 vCPUs, summing to 4.9 h.", "PBEsol+U single point, 4 runs (24 atoms, spin-polarised): from 10 s (24 k-points, light settings) to 24 s (48 k-points) on 4 vCPUs (AMD EPYC), summing to 70 s.", "PBEsol+U single point (24 atoms, 180 k-points, spin-polarised): 21 s on 16 vCPUs (AMD EPYC).", "PBEsol+U search for the lowest filling of the orbitals, 2 runs (24 atoms, 15 k-points, spin-polarised, light settings): 9 s to 2.5 min each on 4 vCPUs (AMD EPYC).", "PBEsol+U relaxation (24 atoms, 48 k-points, spin-polarised, 6 steps): 16 s on 16 vCPUs (AMD EPYC).", "PBEsol+U single point with band energies, 3 runs (24 atoms, 180 k-points, spin-polarised): from 18 s (bands at 21 k-points) to 52 s (bands at 106 k-points) on 16 vCPUs (AMD EPYC), summing to 94 s.", "PBEsol+U DFPT permittivity and Born charges with their ground state (24 atoms, 96 k-points, 384-point k-mesh for the field's response in a reduced basis, spin-polarised): 9.3 min on 32 vCPUs (AMD EPYC).", "phono3py and FourPhonon, phonon Boltzmann transport with three-phonon scattering and randomly sampled four-phonon processes, after a fit of force constants to given forces (12 atoms, 715 three-phonon q-points): 3.5 min on 16 vCPUs (AMD EPYC).", "Together these used 86 vCPU-hours."]}}